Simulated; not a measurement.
{"formula": "Y2TiO5", "space_group": "Pnma", "property": "point defect", "of": {"defect": "F on O's site", "site": ["O", "4c", 0.4944, 0.25, 0.1052]}, "method": {"name": "r²SCAN supercell at one k-point, searched from several starting structures in PBEsol, corrected for its size, and set against HSE06's band edges", "program": "VASP 6.6.1, with our DFT code for the band edges and the permittivity, and pydefect 0.10.1 for the correction", "known_error": "Twenty donors' levels were 0.15 eV from measured ones on average, but the seven deeper than 0.1 eV were 0.4 off and the worst 1.4; formation energies were 0.5 eV off for Schottky and Frenkel pairs, nearly all in halides, and a like calculation of neutral oxygen vacancies was 0.8 eV off."}, "notes": ["Charges from +1 to −1 were calculated, in a supercell of 96 atoms whose images lie 10.3 Å apart. There, at one mean-value k-point, away from Γ, VASP relaxed ten defect structures with PBEsol, and then, with r²SCAN, the best at each charge that the defect held. A relaxation stops, often at its first step in the second functional, once it is predicted to gain under 4 meV more in the first or 8 meV in the second, and that gain is counted. One that runs out of steps may have up to 50 meV left. The size correction (after Kumagai and Oba) uses a static permittivity of 12.9 to 17.0 by axis. Of three sites it is on the one that is lowest at a charge of +1, by 0.26 and 0.66 eV in PBEsol. Its other charges were started only there, and on another site its levels may differ. Of the five sites that O has, only three were calculated.", "Only the nearest neighbours are listed, so longer bonds may be left out. In such a compound of Ti, HSE06's gap may be too wide as well as too narrow, and the levels' depths err with it. The edges' error also passes into the formation energies of charged states, and of those with a shallow or localised carrier.", "The remaining notes are on the crystal's structure and ground state.", "In a wide-gap oxide of Ti, V, Nb, Ta, Mo or W, the gap in r²SCAN is typically 0 to 15% below the measured edge of absorption, by our tests."], "caution": "Some of these results are doubtful; see the notes after them.", "structure": {"cell": {"a": 10.34, "b": 3.687, "c": 11.242}, "sites": [["Y", "4c", 0.1158, 0.25, 0.2232], ["Y", "4c", 0.1363, 0.25, 0.5563], ["Ti", "4c", 0.1735, 0.25, 0.8809], ["O", "4c", 0.0063, 0.25, 0.846], ["O", "4c", 0.2248, 0.25, 0.0429], ["O", "4c", 0.256, 0.25, 0.7299], ["O", "4c", 0.2653, 0.25, 0.3836], ["O", "4c", 0.4944, 0.25, 0.1052]], "relaxed_in": "r²SCAN", "starting_structure": "a calculated one from the Materials Project"}, "values": {"host_band_gap_eV": 5.19, "stable_charges": [1, 0], "further_charges_may_be_stable": true, "transition_levels": [{"charges": "+1/0", "above_valence_band_eV": 4.31, "below_conduction_band_eV": 0.88, "kind": "electron localised at the defect"}], "formation_energy_with_fermi_level_at_valence_band_top_eV": {"+1": -3.72, "0": 0.59}, "formation_energy_with_fermi_level_in_mid_gap_eV": -1.13, "growth_for_these_energies": {"favours_the_defect": "most", "chemical_potentials_from_elements_at_0_K_eV": {"F": -5.17, "O": -4.71}, "in_equilibrium_with": ["solid TiO from the Materials Project", "solid YOF from the Materials Project"]}, "unpaired_electrons": {"+1": 0, "0": 1}, "capture_of_a_carrier": {"charge_before": 0, "captures": "hole", "zero_phonon_line_eV": 4.31, "relaxation_energy_eV": 0.94, "mean_phonon_energy_meV": 78, "huang_rhys_factor": 12.2, "classical_barrier_to_nonradiative_capture_eV": 3.0, "emission_peak_if_radiative_eV": 3.37, "emission_width_at_300_K_eV": 0.67}}, "ground_state": {"method": "r²SCAN", "program": "our DFT code", "energy_above_hull_meV_per_atom": 0, "magnetic_order": "none"}, "notes_on_the_results": {"notes": ["Aligned by the mean electrostatic potential, HSE06's valence-band top lies 0.74 eV below r²SCAN's, and its conduction-band bottom 0.60 eV above r²SCAN's, whose gap is 3.85 eV with the supercell's settings. Unless it is said below, a deep level stays put while those edges move, so its depth changes by that edge's shift.", "At the level (+1/0) the electron is localised on a single Ti (one with 5 O neighbours). Its energy is taken from the orbital that it fills, in the distorted cell with that orbital empty, since r²SCAN would spread it out, and moves with the conduction-band bottom from r²SCAN to HSE06. It isn't known whether the defect can turn negative, since no starting structure put a second electron into the first one's distortion.", "At a charge of +1, it has 4 Y at 2.41 to 2.53 Å and 2 O at 2.71 to 2.78 Å, where O had 4 Y at 2.30 to 2.35 Å and 2 O at 2.80 to 2.87 Å. At a charge of 0 the defect has the localised electron. 86% of its orbital is on one Ti. The Ti's 5 bonds to O, of 1.78 to 1.97 Å, lengthen by between 0.03 and 0.10 Å.", "At a charge of 0 the defect can capture a hole from the valence-band top, which frees 4.31 eV. The atoms then move, by 1.4 amu^½ Å in mass-weighted distance, and give 0.94 eV to phonons, so the emission peaks at 3.37 eV. Of that relaxation, 0.29 eV is the correction for the cell's size, mostly for the ions' polarisation beyond it. The motion and its forces are only those within the cell. By the forces that set off that motion, the phonons' mean energy is 78 meV, and so the Huang–Rhys factor is 12. That makes the band 0.64 eV wide at half its height in the cold, and 0.67 eV at 300 K. The two states' parabolas cross 3.0 eV up, which is the classical barrier to capture without light. Any error in HSE06's gap passes into these energies. Stiff modes rule the phonons' mean energy, so the Huang–Rhys factor is a lower bound. The hole is taken from its band's edge, though by this method it first traps itself in this crystal, by 0.65 eV, which would lower the zero-phonon line by as much. In our tests in GaN, this method's emission peaks were 0.15 to 0.9 eV too low.", "At a charge of −1 the extra electrons spread widely from each of the search's usual starting structures that settled in PBEsol, whose conduction band lies too low. So four distorted starting structures were relaxed again at a k-point where that band lies 0.20 eV higher. None gave a settled structure with those electrons localised in the gap. A DX centre isn't ruled out.", "By this method an electron also traps itself in the perfect crystal, by 0.62 eV, so no more than the rest of its depth binds it to the defect.", "F₂ and O₂ are taken as no richer than at 1000 K and 1 bar, and all else is at 0 K. With the Fermi level less than 3.72 eV above the valence-band top its energy is below zero, so it would form until it had pushed the Fermi level back."]}, "run_times": {"this_property": ["Our DFT code, r²SCAN single point (32 atoms, 24 k-points): 18 s on 4 vCPUs (AMD EPYC).", "Our DFT code, HSE06 single point with band energies (32 atoms, 12 k-points, bands at 3 k-points): 1.8 min on 16 vCPUs (AMD EPYC).", "Our DFT code, r²SCAN single point with band energies (32 atoms, 48 k-points, bands at 4 k-points): 40 s on 4 vCPUs (AMD EPYC).", "Our DFT code, r²SCAN DFPT Γ-point phonons, permittivity and Born charges with their ground state (32 atoms, 24 k-points, further k-points of its own for the field's response): 83 s on 16 vCPUs (AMD EPYC).", "pydefect, finite-size charge corrections, 14 runs: 2 to 6 s each on 4 vCPUs (AMD EPYC), summing to 49 s.", "Its runs, timed or not, include those on the perfect crystal, and any on an element, but not those behind its hull of competing phases."]}}